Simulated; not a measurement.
{"formula": "Sc4HfIr5", "space_group": "P4/mmm", "property": "plasma frequency and Fermi velocity", "method": {"name": "r²SCAN", "program": "The DFT code and BoltzTraP2 26.3.1", "known_error": "In our tests on 28 metals, its plasma frequencies missed the measured ones by 13% in the median and were mostly too high, most of all in the magnets Fe and FeSn, at 1.7 and 2.6 times the measured."}, "notes": ["BoltzTraP2 interpolated the bands from 5580 irreducible k-points. The sums over the Fermi surface are at 300 K, without spin–orbit coupling. The plasma frequency is Drude's, unscreened. All electrons are taken to have one mean free path λ, which isn't calculated. Correlations that make electrons heavier are left out."], "values": {"plasma_frequency_eV": 5.08, "rms_fermi_velocity_1e5_m_per_s": 7.59, "resistivity_times_mean_free_path_1e-16_ohm_m2": 15.3, "lowest_plasma_frequency_eV": 3.3, "highest_plasma_frequency_eV": 7.46, "resistivity_times_mean_free_path_along_best_axis_1e-16_ohm_m2": 7.46, "resistivity_times_mean_free_path_along_worst_axis_1e-16_ohm_m2": 32.5}, "structure": {"cell": {"a": 3.153, "c": 16.891}, "sites": [["Sc", "2g", 0, 0, 0.2052], ["Sc", "2g", 0, 0, 0.4018], ["Hf", "1a", 0, 0, 0], ["Ir", "1d", 0.5, 0.5, 0.5], ["Ir", "2h", 0.5, 0.5, 0.0996], ["Ir", "2h", 0.5, 0.5, 0.3019]], "relaxed_in": "r²SCAN", "starting_structure": "a calculated one from the Alexandria database"}, "ground_state": {"method": "r²SCAN", "program": "dft", "energy_above_hull_meV_per_atom": 14, "magnetic_order": "none"}, "notes_on_the_results": {"notes": ["The plasma frequency is 3.30 eV in the ab plane and 7.46 along c, with a root mean square of 5.08. On their own k-mesh, these sums have 0.29 states per eV and atom at the Fermi level.", "The resistivity times λ is 32.5 × 10⁻¹⁶ Ω m² in the ab plane and 7.46 along c, with a harmonic mean of 15.3."]}, "run_times": {"this_property": ["r²SCAN single point with band energies (10 atoms, 324 k-points, bands at 63 k-points): 18 s on 4 vCPUs (AMD EPYC).", "r²SCAN single point with band energies, 15 runs (10 atoms, 324 k-points): from 11 s (bands at 320 k-points) to 31 s (bands at 1,116 k-points) on 16 vCPUs (AMD EPYC), summing to 5.4 min.", "BoltzTraP2, band interpolation and Boltzmann transport, 5 runs (10 atoms, 11 bands): from 14 s (144 irreducible k-points) to 38 s (2,079 irreducible k-points) on 4 vCPUs (Intel Xeon), summing to 99 s.", "BoltzTraP2, band interpolation and Boltzmann transport (10 atoms, 11 bands, 5,580 irreducible k-points): 2.4 min on 32 vCPUs (AMD EPYC).", "Together these used 2.9 vCPU-hours."]}}